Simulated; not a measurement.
{"formula": "Mg3Pd2", "space_group": "R-3", "property": "plasma frequency and Fermi velocity", "method": {"name": "r²SCAN", "program": "The DFT code and BoltzTraP2 26.3.1", "known_error": "In our tests on 28 metals, its plasma frequencies missed the measured ones by 13% in the median and were mostly too high, most of all in the magnets Fe and FeSn, at 1.7 and 2.6 times the measured."}, "notes": ["BoltzTraP2 interpolated the bands from 9900 irreducible k-points. The sums over the Fermi surface are at 300 K, without spin–orbit coupling. The plasma frequency is Drude's, unscreened. All electrons are taken to have one mean free path λ, which isn't calculated. Correlations that make electrons heavier are left out."], "values": {"plasma_frequency_eV": 5.43, "rms_fermi_velocity_1e5_m_per_s": 7.71, "resistivity_times_mean_free_path_1e-16_ohm_m2": 13.7, "lowest_plasma_frequency_eV": 5.2, "highest_plasma_frequency_eV": 5.85, "resistivity_times_mean_free_path_along_best_axis_1e-16_ohm_m2": 12.4, "resistivity_times_mean_free_path_along_worst_axis_1e-16_ohm_m2": 14.4}, "structure": {"cell": {"a": 7.908, "c": 14.913}, "sites": [["Mg", "3a", 0, 0, 0], ["Mg", "6c", 0, 0, 0.2084], ["Mg", "18f", 0.0114, 0.252, 0.4107], ["Pd", "18f", 0.0323, 0.4101, 0.5741]], "relaxed_in": "r²SCAN", "starting_structure": "a calculated one from the Alexandria database"}, "ground_state": {"method": "r²SCAN", "program": "dft", "energy_above_hull_meV_per_atom": 74, "magnetic_order": "none"}, "notes_on_the_results": {"notes": ["The plasma frequency is 5.20 eV in the ab plane and 5.85 along c, with a root mean square of 5.43. On their own k-mesh, these sums have 0.34 states per eV and atom at the Fermi level.", "The resistivity times λ is 14.4 × 10⁻¹⁶ Ω m² in the ab plane and 12.4 along c, with a harmonic mean of 13.7."]}, "run_times": {"this_property": ["r²SCAN single point with band energies, 23 runs (15 atoms, 162 k-points): from 11 s (bands at 60 k-points) to 86 s (bands at 990 k-points) on 16 vCPUs, summing to 15 min.", "BoltzTraP2, band interpolation and Boltzmann transport, 5 runs (15 atoms, 6 bands): from 5 s (60 irreducible k-points) to 46 s (2,892 irreducible k-points) on 4 vCPUs (AMD EPYC), summing to 83 s.", "BoltzTraP2, band interpolation and Boltzmann transport (15 atoms, 6 bands, 9,900 irreducible k-points): 5.0 min on 32 vCPUs (Intel Xeon).", "Together these used 6.7 vCPU-hours."]}}